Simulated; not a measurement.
{"series": "Core levels of the products of the adsorption of B2H6 on hydroxylated HfO₂", "what_changes": "its form and face", "about": "These values are gathered from the members' own records, and the series may have further members that aren't given here. A pair of members is compared in the methods that have both. The methods disagree on it if two put it in opposite orders, each by more than any stated margin, and it's otherwise too close to tell if one is within that margin. Signs are counted likewise. A percentage is null where the mean size is within the margin. Agreement between methods doesn't show that they're right.", "quantities": [{"quantity": "B 1s binding energy from the clean face's vacuum level, in eV", "methods_and_checks": ["Plane-wave PAW DFT in VASP 6.6.1, as the difference of total energies with and without a core hole, corrected on a surface for the hole's periodic images. Each functional takes the same structure, which r²SCAN+rVV10 in our DFT code relaxed, mostly from a learned potential's proposal. Each element's binding energies are tied to one measured line, so the functionals' agreement on their size shows little, and it's their changes between members that test them. The runs have a frozen core, and on our test molecules r²SCAN's 2p shifts of Al, Si, P and S were on average 6 to 7% larger than all-electron PySCF's, by up to 0.6 eV, and some metals' were off by as large a share or more. A small shift whose initial- and final-state parts nearly cancel can be off by a larger one. A member with unlike atoms of an element gives the sort that its note names. Unless the quantity names an element, that atom can be of another element from one member to the next, as the one that binds comes first. Outside metals each face has its own zero, its vacuum level, so a change of binding energy between faces includes that of their potentials, and spectra wouldn't show it as it stands. Members can differ in their site and coverage, and their own records have the known errors."], "members": [{"member": "hydroxylated monoclinic HfO₂(-111), with 2.3 terminal OH and 2.3 bridging OH per nm²", "note": "1s of B in B2H6, bonded to 3 H, and to O of the surface; its sort is unchecked against measurements", "r²SCAN": 195.62, "HSE06": 195.52, "PBEsol": 195.7}, {"member": "hydroxylated monoclinic HfO₂(001), with 7.6 bridging OH per nm²", "note": "1s of B in B2H6, bonded to 3 H, and to O of the surface; its sort is unchecked against measurements", "r²SCAN": 194.94, "HSE06": 194.83, "PBEsol": 195.08}], "agreement": {"margin": 0.1, "all methods": {"on_each_member's_sign": {"agree": 2, "disagree": 0}, "on_each_pair's_order": {"agree": 1, "disagree": 0}}, "HSE06 against r²SCAN": {"on_each_member's_sign": {"agree": 2, "disagree": 0}, "on_each_pair's_order": {"agree": 1, "disagree": 0}, "mean_difference": -0.105, "mean_absolute_difference_as_percent_of_the_mean_size": 0.1, "mean_absolute_difference_in_changes_between_members_as_percent_of_their_mean_size": 1.5}, "PBEsol against r²SCAN": {"on_each_member's_sign": {"agree": 2, "disagree": 0}, "on_each_pair's_order": {"agree": 1, "disagree": 0}, "mean_difference": 0.11, "mean_absolute_difference_as_percent_of_the_mean_size": 0.1, "mean_absolute_difference_in_changes_between_members_as_percent_of_their_mean_size": 8.8}}}, {"quantity": "shift from free B2H6's B bonded to 4 H and B, in eV", "methods_and_checks": ["Plane-wave PAW DFT in VASP 6.6.1, as the difference of total energies with and without a core hole, corrected on a surface for the hole's periodic images. Each functional takes the same structure, which r²SCAN+rVV10 in our DFT code relaxed, mostly from a learned potential's proposal. Each element's binding energies are tied to one measured line, so the functionals' agreement on their size shows little, and it's their changes between members that test them. The runs have a frozen core, and on our test molecules r²SCAN's 2p shifts of Al, Si, P and S were on average 6 to 7% larger than all-electron PySCF's, by up to 0.6 eV, and some metals' were off by as large a share or more. A small shift whose initial- and final-state parts nearly cancel can be off by a larger one. A member with unlike atoms of an element gives the sort that its note names. Unless the quantity names an element, that atom can be of another element from one member to the next, as the one that binds comes first. Outside metals each face has its own zero, its vacuum level, so a change of binding energy between faces includes that of their potentials, and spectra wouldn't show it as it stands. Members can differ in their site and coverage, and their own records have the known errors."], "members": [{"member": "hydroxylated monoclinic HfO₂(-111), with 2.3 terminal OH and 2.3 bridging OH per nm²", "note": "1s of B in B2H6, bonded to 3 H, and to O of the surface; counted from free B2H6's B bonded to 4 H and B; its sort is unchecked against measurements", "r²SCAN": -1.18, "HSE06": -1.13, "PBEsol": -1.31}, {"member": "hydroxylated monoclinic HfO₂(001), with 7.6 bridging OH per nm²", "note": "1s of B in B2H6, bonded to 3 H, and to O of the surface; counted from free B2H6's B bonded to 4 H and B; its sort is unchecked against measurements", "r²SCAN": -1.86, "HSE06": -1.81, "PBEsol": -1.92}], "agreement": {"margin": 0.1, "all methods": {"on_each_member's_sign": {"agree": 2, "disagree": 0}, "on_each_pair's_order": {"agree": 1, "disagree": 0}}, "HSE06 against r²SCAN": {"on_each_member's_sign": {"agree": 2, "disagree": 0}, "on_each_pair's_order": {"agree": 1, "disagree": 0}, "mean_difference": 0.05, "mean_absolute_difference_as_percent_of_the_mean_size": 3.3, "mean_absolute_difference_in_changes_between_members_as_percent_of_their_mean_size": 0.0}, "PBEsol against r²SCAN": {"on_each_member's_sign": {"agree": 2, "disagree": 0}, "on_each_pair's_order": {"agree": 1, "disagree": 0}, "mean_difference": -0.095, "mean_absolute_difference_as_percent_of_the_mean_size": 6.2, "mean_absolute_difference_in_changes_between_members_as_percent_of_their_mean_size": 10.3}}}, {"quantity": "shift from the substrate's own line, of a surface atom that the species has changed, in eV", "methods_and_checks": ["Plane-wave PAW DFT in VASP 6.6.1, as the difference of total energies with and without a core hole, corrected on a surface for the hole's periodic images. Each functional takes the same structure, which r²SCAN+rVV10 in our DFT code relaxed, mostly from a learned potential's proposal. Each element's binding energies are tied to one measured line, so the functionals' agreement on their size shows little, and it's their changes between members that test them. The runs have a frozen core, and on our test molecules r²SCAN's 2p shifts of Al, Si, P and S were on average 6 to 7% larger than all-electron PySCF's, by up to 0.6 eV, and some metals' were off by as large a share or more. A small shift whose initial- and final-state parts nearly cancel can be off by a larger one. A member with unlike atoms of an element gives the sort that its note names. Unless the quantity names an element, that atom can be of another element from one member to the next, as the one that binds comes first. Outside metals each face has its own zero, its vacuum level, so a change of binding energy between faces includes that of their potentials, and spectra wouldn't show it as it stands. Members can differ in their site and coverage, and their own records have the known errors."], "members": [{"member": "hydroxylated monoclinic HfO₂(-111), with 2.3 terminal OH and 2.3 bridging OH per nm²", "note": "1s of surface O bonded to H and Hf, and to B of the species; its sort is unchecked against measurements", "r²SCAN": 3.25, "HSE06": 3.24, "PBEsol": 3.07}, {"member": "hydroxylated monoclinic HfO₂(001), with 7.6 bridging OH per nm²", "note": "1s of surface O bonded to 2 Hf, and to B of the species; its sort is unchecked against measurements", "r²SCAN": 0.83, "HSE06": 0.83, "PBEsol": 0.81}], "agreement": {"margin": 0.1, "all methods": {"on_each_member's_sign": {"agree": 2, "disagree": 0}, "on_each_pair's_order": {"agree": 1, "disagree": 0}}, "HSE06 against r²SCAN": {"on_each_member's_sign": {"agree": 2, "disagree": 0}, "on_each_pair's_order": {"agree": 1, "disagree": 0}, "mean_difference": -0.005, "mean_absolute_difference_as_percent_of_the_mean_size": 0.2, "mean_absolute_difference_in_changes_between_members_as_percent_of_their_mean_size": 0.4}, "PBEsol against r²SCAN": {"on_each_member's_sign": {"agree": 2, "disagree": 0}, "on_each_pair's_order": {"agree": 1, "disagree": 0}, "mean_difference": -0.1, "mean_absolute_difference_as_percent_of_the_mean_size": 4.9, "mean_absolute_difference_in_changes_between_members_as_percent_of_their_mean_size": 6.6}}}]}